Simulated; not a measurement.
{"formula": "CaGd2Te4", "space_group": "P2/m", "property": "electric field gradients and quadrupole couplings", "method": {"name": "r²SCAN+rVV10", "program": "dft", "known_error": "In our tests on 74 crystals, none a known magnet or with a U, 83 quadrupole couplings lay typically 10% from the measured ones, but small ones can be far off, and in four salts with nearly degenerate d orbitals Fe's Mössbauer splittings were mostly 1.6 to 3 times too large."}, "notes": ["The gradients are for atoms at rest. Vzz is the tensor's principal value of largest size. A coupling is the size of eQVzz/h, for the isotope's tabulated quadrupole moment Q (Stone, IAEA, INDC(NDS)-0833, 2021). A site's number counts its element's sites in the structure's order.", "Spin–orbit coupling is left out, which can move the gradients at and beside Gd and Te. In our tests it moved some heavy elements' by next to nothing, and Bi's in Bi₂Se₃ by over half.", "The gradient at Gd1 and Gd2 is less sure than the known error says: in our tests on three metals, Gd's was 0.4 to 1.6 times the measured one.", "The gradients are those of the magnetic state, whose order, uneven filling of the orbitals or slight distortion can give a site a gradient or an asymmetry that the structure's symmetry forbids. Where it makes a site's atoms differ, the largest is given. An NQR line leaves out the hyperfine field of that order, which would split it.", "The remaining notes are on the crystal's structure and ground state.", "Without spin–orbit coupling, a narrow gap in r²SCAN+rVV10 of a compound of Sb, Te, Hg or Tl can be too wide as well as too narrow.", "With spin–orbit coupling a gap in r²SCAN+rVV10 is usually too narrow, so it needn't be nearer the real one than the gap without.", "r²SCAN+rVV10 can choose the wrong magnetic order, or give one to a crystal that really has none."], "caution": "The crystal's structure or ground state is in some doubt; see the notes after the results.", "structure": {"cell": {"a": 7.562, "b": 4.417, "c": 7.663, "beta": 108.24}, "sites": [["Ca", "1a", 0, 0, 0], ["Gd", "1f", 0, 0.5, 0.5], ["Gd", "1g", 0.5, 0, 0.5], ["Te", "2m", 0.2475, 0, 0.7423], ["Te", "2n", 0.2588, 0.5, 0.2505]], "relaxed_in": "r²SCAN+rVV10", "starting_structure": "a calculated one, made by putting other elements into a structure from the Materials Project or the Crystallography Open Database and relaxing it with the learned potential PET-OMat"}, "values": {"sites": {"Ca": {"Vzz_1e21_V_per_m2": -1.0, "asymmetry": 0.12, "Vzz_axis": "towards a neighbouring Te", "isotope": "43Ca", "quadrupole_coupling_size_MHz": 0.989, "highest_NQR_line_MHz": 0.212}, "Gd1": {"Vzz_1e21_V_per_m2": 4.01, "asymmetry": 0.02, "isotope": "155Gd", "quadrupole_coupling_size_MHz": 123, "highest_NQR_line_MHz": 61.6}, "Gd2": {"Vzz_1e21_V_per_m2": -6.68, "asymmetry": 0.03, "isotope": "155Gd", "quadrupole_coupling_size_MHz": 205, "highest_NQR_line_MHz": 103}, "Te1": {"Vzz_1e21_V_per_m2": 3.72, "asymmetry": 0.34}, "Te2": {"Vzz_1e21_V_per_m2": -6.0, "asymmetry": 0.14}}}, "ground_state": {"method": "r²SCAN+rVV10", "program": "dft", "energy_above_hull_meV_per_atom": 20, "magnetic_order": "antiferromagnetic", "kind_of_order_is_decided_in_this_method": false}, "notes_on_the_results": {"notes": ["The remaining notes are on the crystal's structure and ground state.", "Learned potentials relaxed some other structures of this formula and put them higher, and DFT didn't calculate them, so one may still be lower.", "The magnetic order is undecided, since the lowest states are too close to rank with confidence.", "The gap depends on the order: in r²SCAN+rVV10 and on the same k-points, another state, with a net moment of 14.0 μB per formula unit, has a gap that is 0.35 eV narrower."]}, "run_times": {"this_property": ["r²SCAN+rVV10 single point with electric field gradients (14 atoms, 96 k-points, spin-polarised): 1.8 min on 16 vCPUs (AMD EPYC)."]}}